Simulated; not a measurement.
{"formula": "Mn3Ni12Si", "space_group": "P4/mmm", "property": "orbital make-up of the electronic states", "method": {"name": "r²SCAN, with Löwdin's projections of the states", "program": "our DFT code", "known_error": "In our tests on 61 crystals, our DFT code and VASP agreed within 0.05 eV on a centre and 1 point on a share nine times in ten, but another choice of orbitals often changes a share by 10 to 60% of itself, and typically moves a centre by 0.1 eV, or by 0.3 for an early metal's d and 0.7 for a metal's p."}, "notes": ["Our DFT code projects the states on free atoms' orbitals, made orthogonal by Löwdin's method, and our own script averages over energy, so counts and shares are approximate.", "A shell's centre is the mean energy of the middle 80% of its filled states, over all its element's atoms, and its marks are the means around their 10% and 90% points. Its count includes its share of the bonds, so a formally empty shell has one too.", "Energies are from the Fermi level, and states are counted down to −12 eV, or −17 for Si 3p. A shell may have gaps between its marks, so its centre is a mean and needn't be a level. Weight in a distant band can pull a mark far out, and the centre too.", "Densities of states are of both spins, and are converged to about 5%, except beside narrow peaks and in dips. Those at the Fermi level are averaged over about 0.1 eV, so beside a steep edge they take in its tail.", "The rest of the states lies in shells that aren't named, such as most elements' outer s, or in no orbital, as between the atoms. Most metals' empty p shells aren't projected on, so their neighbours' counts and shares take in part of that weight.", "The remaining notes are on the crystal's structure and ground state.", "r²SCAN can give a metal moments that are too large, or that the real one lacks, and can choose the wrong order."], "structure": {"cell": {"a": 3.539, "c": 14.038}, "sites": [["Mn", "1a", 0, 0, 0], ["Mn", "2g", 0, 0, 0.2527], ["Ni", "1c", 0.5, 0.5, 0], ["Ni", "1d", 0.5, 0.5, 0.5], ["Ni", "2h", 0.5, 0.5, 0.2546], ["Ni", "4i", 0, 0.5, 0.1268], ["Ni", "4i", 0, 0.5, 0.3812], ["Si", "1b", 0, 0, 0.5]], "relaxed_in": "r²SCAN", "starting_structure": "a calculated one from the Alexandria database"}, "values": {"filled_shells": {"Mn 3d": {"electrons_per_atom": 5.7, "centre_eV": -2.6, "lower_mark_eV": -4.6, "upper_mark_eV": -0.8}, "Ni 3d": {"electrons_per_atom": 8.8, "centre_eV": -2.2, "lower_mark_eV": -4.1, "upper_mark_eV": -0.8}, "Si 3p": {"electrons_per_atom": 3.1, "centre_eV": -5.11, "lower_mark_eV": -7.4, "upper_mark_eV": -1.9}}, "states_at_the_fermi_level_per_eV_per_atom": 0.52, "mean_states_per_eV_per_atom_in_ranges_from_the_fermi_level": {"−1.5 to 0 eV": 1.77, "−0.3 to 0 eV": 0.47, "0 to 0.3 eV": 0.57, "0 to 1.5 eV": 0.44}, "shares_at_the_fermi_level_percent": {"Ni 3d": 75, "Mn 3d": 7, "Si 3p": 3, "the rest": 15}, "states_at_the_fermi_level_per_eV_per_atom_of_its_element": {"Mn 3d": 0.19, "Ni 3d": 0.53, "Si 3p": 0.25}}, "ground_state": {"method": "r²SCAN", "program": "our DFT code", "energy_above_hull_meV_per_atom": 4, "magnetic_order": "ferromagnetic"}, "notes_on_the_results": {"notes": ["Within 1.5 eV of the Fermi level the density of states, per eV and atom and averaged over about 0.1 eV, is highest (2.76) at −0.95 eV. Within 1.5 eV of the Fermi level it is lowest (0.27) at +0.85 eV."]}, "run_times": {"this_property": ["Our DFT code, r²SCAN single point with density of states (16 atoms, 300 k-points, 1,805-point k-mesh for the density of states, spin-polarised): 51 s on 16 vCPUs (AMD EPYC)."]}}